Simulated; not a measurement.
{"formula": "BaMg2As2", "space_group": "P-3m1", "property": "effective masses", "method": {"name": "r²SCAN+rVV10 without spin–orbit coupling or phonons, as the bare bands' conductivity masses, averaged over each edge's carriers at 300 K", "program": "The DFT code and BoltzTraP2 26.3.1", "known_error": "In our tests against HSE06 with spin–orbit coupling, r²SCAN's mean masses were 8% off for the electrons of 12 semiconductors and 13% off for the holes of nine, which were mostly too light."}, "notes": ["A carrier's mass is the harmonic mean over directions.", "The distance to the next band is the least at one k-point, among the states within 0.1 eV of the edge.", "Spin–orbit coupling splits a degenerate valence top, and can make the holes' density-of-states mass lighter.", "The remaining notes are on the crystal's structure and ground state.", "The gap in r²SCAN+rVV10 is typically 20 to 30% too narrow, by our tests."], "structure": {"cell": {"a": 4.47, "c": 7.723}, "sites": [["Ba", "1a", 0, 0, 0], ["Mg", "2d", "1/3", "2/3", 0.3772], ["As", "2d", "1/3", "2/3", 0.7265]], "relaxed_in": "r²SCAN+rVV10", "starting_structure": "a calculated one from the Materials Project"}, "values": {"electron_mass_mₑ": 0.4, "electron_masses_by_direction_mₑ": {"in the ab plane": 0.29, "along c": 1.6}, "electron_density_of_states_mass_mₑ": 1.3, "effective_density_of_conduction_states_at_300_K_per_cm3": 3.6e+19, "conduction_bottom_at": "M", "distance_to_the_next_conduction_band_eV": 1.7, "hole_mass_mₑ": 0.62, "hole_masses_by_direction_mₑ": {"in the ab plane": 0.55, "along c": 0.8}, "hole_density_of_states_mass_mₑ": 1.4, "effective_density_of_valence_states_at_300_K_per_cm3": 4.1e+19, "valence_top_at": "Γ", "distance_to_the_next_valence_band_eV": 0.0}, "ground_state": {"method": "r²SCAN+rVV10", "program": "dft", "energy_above_hull_meV_per_atom": 0, "magnetic_order": "none"}, "notes_on_the_results": {"notes": ["Two bands meet at the valence top."]}, "run_times": {"this_property": ["r²SCAN+rVV10 single point with band energies, 2 runs (5 atoms, 75 k-points): 5 s (bands at 54 k-points) and 5 s (bands at 1 k-point) on 4 vCPUs.", "r²SCAN+rVV10 single point with band energies, 5 runs (5 atoms, 75 k-points): from 5 s (bands at 253 k-points) to 9 s (bands at 320 k-points) on 16 vCPUs, summing to 36 s.", "BoltzTraP2, band interpolation and Boltzmann transport (5 atoms, 4 bands, 787 irreducible k-points): 28 s on 4 vCPUs (Intel Xeon).", "Together these used 12 vCPU-minutes."]}}